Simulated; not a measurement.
{"formula": "La2Cu3AgSn4", "space_group": "P-4m2", "property": "relaxed structure and formation energy", "method": {"name": "r²SCAN", "program": "dft", "known_error": "On alloys and other crystals with few anions or none in our tests, it missed measured formation enthalpies by 0.05 eV per atom and volumes by 1.5% on average. Its competing phases and elements may have used any of our builds. Put on one zero, their energies agreed within 0.13 meV per atom in nine of ten, but about one magnetic run in fifty ended in another state."}, "notes": ["A learned potential took the relaxation's first steps, and DFT finished it. No distortion of lower symmetry was looked for, except any that an order of spins or orbitals brings, so the crystal may be unstable against one.", "The values with spin–orbit coupling rest on a further run, with no atom moved. All the others leave it out.", "The hull is built from a list of measured and predicted phases of these elements, in the same method. Most of those were relaxed by a learned potential and then loosely by DFT, which in a few left the potential's cell as it was.", "In our tests the cohesive energies of 22 transition metals missed by 0.4 eV per atom on average, and a compound carries its elements' errors in proportion.", "The states at the Fermi level are averaged over about 0.1 eV.", "A label such as Cu1 counts that element's sites, in the structure's order.", "The formation energy is relative to double hcp La, fcc Cu, fcc Ag and grey Sn.", "Our list of phases has no other structure of this formula, so none was compared.", "r²SCAN puts grey tin, the reference for Sn, about 0.1 eV per atom too far below white tin, the metal (against the real difference in Mehl et al., arXiv:2010.07168). So a metal's formation energy can be about 0.1 eV too high for each Sn atom, as our fit to measured intermetallics also finds, with a wide scatter. That changes its energy above the hull only where elemental Sn is a competing phase."], "values": {"formation_energy_eV_per_atom": -0.484, "energy_above_hull_meV_per_atom": 10, "cohesive_energy_eV_per_atom": 4.03, "band_gap_eV": 0.0, "states_at_fermi_level_per_eV_per_atom": 0.35, "unenhanced_sommerfeld_coefficient_mJ_per_K2_per_mol_of_atoms": 0.82, "density_g_per_cm3": 7.86, "volume_Å3_per_atom": 22.21, "magnetic_order": "none", "formation_energy_with_spin_orbit_eV_per_atom": -0.485, "band_gap_with_spin_orbit_eV": 0.0, "states_at_fermi_level_with_spin_orbit_per_eV_per_atom": 0.35, "dimensions_of_bonding": 3, "is_polar": false, "nearest_neighbours_Å": {"Cu–Sn": 2.54, "Ag–Sn": 2.7, "La–Sn": 3.43}, "neighbours": {"La": "8 Sn (4 at 3.43 and 4 at 3.54 Å), 6 Cu (4 at 3.48 and 2 at 3.50 Å) and 2 Ag at 3.50 Å [1 more Sn at 4.12 Å]", "Cu1": "4 Sn at 2.70 Å, 4 Ag at 3.21 Å and 4 La at 3.50 Å", "Cu2": "5 Sn (1 at 2.54 and 4 at 2.66 Å) and 4 La at 3.48 Å", "Ag": "4 Sn at 2.70 Å, 4 Cu at 3.21 Å and 4 La at 3.50 Å", "Sn1 and Sn2": "4 Cu at 2.66 Å, 4 Sn at 3.21 Å and 4 La at 3.54 Å [distorted cuboctahedron]", "Sn3": "3 Cu (1 at 2.54 and 2 at 2.70 Å), 2 Ag at 2.70 Å and 4 La at 3.43 Å"}, "lowest_mixture_of_other_formulas": [{"formula": "LaCu2Sn2", "space_group": "P4/nmm", "share_of_atoms": 0.75, "formation_energy_eV_per_atom": -0.501, "structure_is_from": "the Materials Project"}, {"formula": "LaAg2Sn2", "space_group": "I4/mmm", "share_of_atoms": 0.25, "formation_energy_eV_per_atom": -0.475, "structure_is_by_analogy": true}], "energy_above_that_mixture_meV_per_atom": 10}, "structure": {"cell": {"a": 4.545, "c": 10.755}, "sites": [["La", "2g", 0, 0.5, 0.2472], ["Cu", "1a", 0, 0, 0], ["Cu", "2g", 0, 0.5, 0.6279], ["Ag", "1b", 0.5, 0.5, 0], ["Sn", "1c", 0.5, 0.5, 0.5], ["Sn", "1d", 0, 0, 0.5], ["Sn", "2g", 0, 0.5, 0.8642]], "relaxed_in": "r²SCAN", "before_relaxation": {"source": "a calculated one from the Alexandria database", "space_group": "P-4m2", "cell": {"a": 4.554, "c": 10.917}, "sites": [["La", "2g", 0, 0.5, 0.2479], ["Cu", "1a", 0, 0, 0], ["Cu", "2g", 0, 0.5, 0.6298], ["Ag", "1b", 0.5, 0.5, 0], ["Sn", "1c", 0.5, 0.5, 0.5], ["Sn", "1d", 0, 0, 0.5], ["Sn", "2g", 0, 0.5, 0.8633]]}}, "notes_on_the_results": {"notes": ["No lower state came from starting with parallel or opposed spins."]}, "run_times": {"relaxation_and_ground_state": ["The learned potential PET-MAD, first guess at the structure, which DFT may not use (10 atoms): 16 s on 4 vCPUs (AMD EPYC).", "r²SCAN single point, 9 runs: from 12 s (10 atoms, 144 k-points, light settings) to 61 s (20 atoms, 72 k-points, spin-polarised, light settings) on 4 vCPUs (AMD EPYC), summing to 4.9 min.", "r²SCAN single point, 2 runs (20 atoms, 72 k-points, spin-polarised, light settings): 25 to 29 s each on 16 vCPUs (AMD EPYC).", "r²SCAN relaxation (10 atoms, 192 k-points, 5 steps): 14 s on 16 vCPUs (AMD EPYC).", "r²SCAN single point with band energies (10 atoms, 196 k-points, bands at 121 k-points): 16 s on 16 vCPUs (AMD EPYC).", "r²SCAN single point with density of states (10 atoms, 147 k-points, 1,176-point k-mesh for the density of states): 15 s on 16 vCPUs (AMD EPYC).", "r²SCAN+SOC single point with density of states (10 atoms, 147 k-points, 1,176-point k-mesh for the density of states): 47 s on 16 vCPUs (AMD EPYC).", "Together these used 60 vCPU-minutes."]}}